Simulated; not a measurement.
{"formula": "Tl3NpSb2Se6", "space_group": "C2/m", "property": "effective masses", "method": {"name": "r²SCAN+rVV10 without spin–orbit coupling or phonons, as the bare bands' conductivity masses, averaged over each edge's carriers at 300 K", "program": "The DFT code and BoltzTraP2 26.3.1", "known_error": "We have no test on magnets or on f bands, whose masses depend strongly on the functional."}, "notes": ["A carrier's mass is the harmonic mean over directions.", "The distance to the next band is the least at one k-point, among the states within 0.1 eV of the edge.", "The masses are averaged over magnetic domains.", "The moments are held in their order, which a real crystal may have lost at 300 K. Another order, even of nearly the same energy, can halve or double a heavy mass.", "In reality an actinide's 5f bands are much changed by spin–orbit coupling and by correlation, which are left out, so the figures for any edge that is made of them are only a rough guide.", "The remaining notes are on the crystal's structure and ground state.", "A partly filled 5f shell has several states in r²SCAN, and a calculation can end in one that is up to 0.1 eV per atom above the lowest, with another gap and another ranking of the magnetic orders.", "The ground state's moments on neptunium are the spins alone, without the orbital moments that spin–orbit coupling brings. The real moments on neptunium, and their order, may be quite different, or they may vanish.", "r²SCAN puts the filled 5f levels of neptunium too high and the empty ones too low, so the real gap may be much wider than r²SCAN's.", "The ground state's band edges weren't searched for again with spin–orbit coupling, so its gap with that may be too wide. The ground state's two gaps alone don't show whether spin–orbit coupling has inverted the bands.", "With spin–orbit coupling a gap in r²SCAN+rVV10 is usually too narrow, unless the bands are inverted, so it needn't be nearer the real one than the gap without.", "r²SCAN+rVV10 can choose the wrong magnetic order, or give one to a crystal that really has none."], "caution": "Some of these results are doubtful; see the notes after them.", "structure": {"cell": {"a": 7.266, "b": 12.569, "c": 7.974, "beta": 107.67}, "sites": [["Tl", "2a", 0, 0, 0], ["Tl", "4g", 0, 0.3362, 0], ["Np", "2d", 0, 0.5, 0.5], ["Sb", "4h", 0, 0.1663, 0.5], ["Se", "4i", 0.2312, 0, 0.7092], ["Se", "8j", 0.2404, 0.3311, 0.7131]], "relaxed_in": "r²SCAN+rVV10", "starting_structure": "a calculated one from the Alexandria database"}, "values": {"electron_mass_mₑ": 0.23, "electron_masses_by_direction_mₑ": {"at 7° from [10−1]": 0.14, "at 12° from [101]": 0.34, "along b": 0.35}, "electron_density_of_states_mass_mₑ": 0.24, "effective_density_of_conduction_states_at_300_K_per_cm3": 3e+18, "distance_to_the_next_conduction_band_of_its_spin_eV": 0.14, "hole_mass_mₑ": 2.2, "hole_masses_by_direction_mₑ": {"at 9° from [10−1]": 1.3, "at 14° from [101]": 2.4, "along b": 6.0}, "hole_density_of_states_mass_mₑ": 2.9, "effective_density_of_valence_states_at_300_K_per_cm3": 1.2e+20, "distance_to_the_next_valence_band_of_its_spin_eV": 0.19}, "ground_state": {"method": "r²SCAN+rVV10", "program": "dft", "energy_above_hull_meV_per_atom": 8, "magnetic_order": "antiferromagnetic"}, "notes_on_the_results": {"notes": ["Spin–orbit coupling, which is left out, takes much of r²SCAN+rVV10's gap, so the real masses may be far from these, and even several times lighter.", "The gap of these bands, 0.41 eV, is well under HSE06's, 0.95, so a light band's mass is probably too light.", "The magnetic cell is twice as large as the crystal's primitive cell. That folds the bands, so the next band can be the same one, brought from another wavevector."]}, "run_times": {"this_property": ["r²SCAN+rVV10 single point with band energies, 7 runs (24 atoms, 60 k-points, spin-polarised): from 4.5 min (bands at 46 k-points) to 44 min (bands at 320 k-points) on 16 vCPUs, summing to 1.9 h.", "BoltzTraP2, band interpolation and Boltzmann transport (24 atoms, 12 bands, 720 irreducible k-points): 33 s on 4 vCPUs (AMD EPYC).", "Together these used 30 vCPU-hours."]}}